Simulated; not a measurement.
{"formula": "KF", "space_group": "Fm-3m", "property": "the volume at which its energy is least, and the bulk modulus", "method": {"name": "AFQMC on the volume, starting from the crystal as relaxed in r²SCAN", "program": "Our DFT code; VASP 6.6.1", "by_quantity": ["bulk modulus: AFQMC, under hydrostatic pressure; in a supercell of 8 atoms, carried to the infinite crystal by the RPA", "volume: AFQMC; in a supercell of 8 atoms, carried to the infinite crystal by the RPA"], "in_general": "Auxiliary-field quantum Monte Carlo (AFQMC), without a constraint, in a supercell of up to 168 electrons, carried to the infinite crystal by Hartree–Fock and the random-phase approximation (RPA). It takes three volumes, without vibrations. For twelve simple crystals its volumes lay 0.9% above the measurements in Goldzak et al. (2022) on average, and r²SCAN's 1.2%. Its bulk moduli missed by 2% (at most 8%), and r²SCAN's by 3%. Our DFT code does the random walk, with harder atomic datasets than a ground state's, at their own cutoff. VASP gives Hartree–Fock and the RPA. Our own scripts choose the supercells, extrapolate in the basis and the k-mesh, and add the parts.", "caveats": ["Our DFT code calculated the energy by auxiliary-field quantum Monte Carlo (AFQMC) at 17.01, 18.80 and 20.78 Å³ per atom, in a supercell of 8 atoms at one k-point, with a basis made from PBEsol's orbitals. VASP carried it to the infinite crystal by the random-phase approximation (RPA) on Hartree–Fock orbitals.", "The errors are judged from the walk's noise, and from our tests on other crystals against measurements and in larger supercells."]}, "notes": ["Our DFT code calculated the energy by auxiliary-field quantum Monte Carlo (AFQMC) at 17.01, 18.80 and 20.78 Å³ per atom, in a supercell of 8 atoms at one k-point, with a basis made from PBEsol's orbitals. VASP carried it to the infinite crystal by the random-phase approximation (RPA) on Hartree–Fock orbitals.", "The errors are judged from the walk's noise, and from our tests on other crystals against measurements and in larger supercells. The curve's shape is r²SCAN's: the volume takes only its slope from AFQMC, and the bulk modulus its curvature too."], "values": {"volume_by_AFQMC_in_Å³_per_atom": 18.7, "correction_by_AFQMC_to_the_volume_in_%": -0.5, "bulk_modulus_by_AFQMC_in_GPa": 44}, "structure": {"cell": {"a": 5.318}, "sites": [["K", "4a", 0, 0, 0], ["F", "4b", 0.5, 0.5, 0.5]], "relaxed_in": "r²SCAN", "starting_structure": "a measured one from the Crystallography Open Database"}, "notes_on_the_results": {"notes": ["Volume by AFQMC: 18.70 ± 0.24 Å³ per atom, with the atoms at rest, which is 0.5% smaller than r²SCAN's 18.80. That makes a = 5.308 ± 0.023 Å. The difference is no more than the error, so it doesn't settle which volume is the larger.", "Bulk modulus by AFQMC: 44 ± 5 GPa, at that volume. On the same path r²SCAN gives 35 GPa, at its own volume.", "From the smallest volume to the largest, AFQMC's energy changes by 0 meV per atom, and r²SCAN's by −4. Of AFQMC's, Hartree–Fock gives −58, the RPA's correlation 53 and the walk 5.", "Found in the same way, and set against r²SCAN's, the volume with Hartree–Fock alone is over 5% larger, and with the RPA on Hartree–Fock orbitals it is about the same."], "on_the_method": {"uncertainty_of_the_calculation": {"bulk modulus": "5.0 GPa", "volume": "0.24 Å³ per atom"}}}, "run_times": {"this_calculation": ["Our DFT code, PBEsol ground state (2 atoms, 80 k-points): 1 s on 4 vCPUs (Intel Xeon).", "Our DFT code, r²SCAN relaxation in a fixed cell, 3 runs (2 atoms, 1,024 k-points, 1 step): 2 s each on 4 vCPUs (Intel Xeon), summing to 6 s.", "Our DFT code, free-projection AFQMC energy with its PBEsol orbitals, 3 runs (8 atoms, 1 k-point, 56 correlated electrons, 182 orbitals, statistical error of 0.9 meV per atom): 4.3 to 10 min each on 32 vCPUs (Intel Xeon), summing to 23 min."]}}